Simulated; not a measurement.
{"formula": "Ca(HSeO3)2·H2O", "space_group": "P-1", "property": "relaxed structure and formation energy", "method": {"name": "r²SCAN", "program": "dft", "known_error": "On oxides and halides in our tests, it missed measured formation enthalpies by 0.07 eV per atom and volumes by 1% on average. Its competing phases and elements may have used any of our builds. Put on one zero, their energies agreed within 0.13 meV per atom in nine of ten, but about one magnetic run in fifty ended in another state."}, "notes": ["The hull is built from a list of measured and predicted phases of these elements, in the same method. Most of those were relaxed by a learned potential and then loosely by DFT, which in a few left the potential's cell as it was.", "The formation energy leaves out zero-point energy, which matters with so much hydrogen.", "A label such as H1 counts that element's sites, in the structure's order.", "The formation energy is relative to fcc Ca, H₂ molecules, trigonal Se and O₂ molecules.", "Our list of phases has no other structure of this formula, so none was compared.", "The gap in r²SCAN is typically 20 to 30% too narrow, by our tests."], "structure": {"cell": {"a": 6.736, "b": 6.946, "c": 7.387, "alpha": 71.78, "beta": 89.44, "gamma": 88.43}, "sites": [["Ca", "2i", 0.1213, 0.2724, 0.4255], ["H", "2i", 0.0139, 0.0438, 0.1546], ["H", "2i", 0.2937, 0.7116, 0.0133], ["H", "2i", 0.3266, 0.9308, 0.8831], ["H", "2i", 0.4658, 0.7404, 0.763], ["Se", "2i", 0.1364, 0.3204, 0.9001], ["Se", "2i", 0.3438, 0.7529, 0.4617], ["O", "2i", 0.0938, 0.579, 0.1493], ["O", "2i", 0.1076, 0.1573, 0.1414], ["O", "2i", 0.1442, 0.1429, 0.7859], ["O", "2i", 0.1904, 0.9155, 0.5214], ["O", "2i", 0.2079, 0.5442, 0.543], ["O", "2i", 0.3953, 0.7989, 0.9346], ["O", "2i", 0.4731, 0.2894, 0.3549]], "relaxed_in": "r²SCAN", "before_relaxation": {"source": "a calculated one from the Materials Project", "space_group": "P-1", "cell": {"a": 6.861, "b": 7.034, "c": 7.457, "alpha": 71.71, "beta": 89.04, "gamma": 88.4}, "sites": [["Ca", "2i", 0.1255, 0.2711, 0.4251], ["H", "2i", 0.0164, 0.0455, 0.155], ["H", "2i", 0.3011, 0.7084, 0.0205], ["H", "2i", 0.3461, 0.9276, 0.8986], ["H", "2i", 0.4695, 0.7397, 0.7649], ["Se", "2i", 0.1309, 0.3206, 0.8965], ["Se", "2i", 0.3408, 0.7502, 0.4616], ["O", "2i", 0.1015, 0.5821, 0.1452], ["O", "2i", 0.1099, 0.1591, 0.1409], ["O", "2i", 0.1407, 0.1382, 0.7862], ["O", "2i", 0.185, 0.9138, 0.5163], ["O", "2i", 0.203, 0.5425, 0.5458], ["O", "2i", 0.4077, 0.7919, 0.9454], ["O", "2i", 0.4744, 0.2873, 0.3563]]}}, "values": {"formation_energy_eV_per_atom": -1.348, "energy_above_hull_meV_per_atom": 0, "cohesive_energy_eV_per_atom": 3.95, "band_gap_eV": 4.8, "gap_is_direct": false, "least_direct_gap_eV": 4.88, "density_g_per_cm3": 3.18, "volume_Å3_per_atom": 11.72, "magnetic_order": "none", "dimensions_of_bonding": 3, "is_polar": false, "nearest_neighbours_Å": {"H–O": 0.98, "Se–O": 1.67, "Ca–O": 2.39}, "neighbours": {"Ca": "8 O at 2.39 to 2.57 Å", "H1 and H4": "1 O at 1.00 to 1.03 Å, facing 1 O at 1.52 to 1.65 Å (O–H···O 170 to 174°)", "H2 and H3": "1 O at 0.98 Å, facing 1 O at 1.77 to 1.86 Å (O–H···O 166 to 174°)", "Se1 and Se2": "3 O at 1.67 to 1.80 Å [SeO₃ trigonal pyramid]", "O1": "1 Se at 1.68 Å and 1 Ca at 2.45 Å", "O2 and O7": "1 H at 1.00 to 1.03 Å, 1 Se at 1.79 to 1.80 Å and 1 Ca at 2.42 to 2.47 Å", "O3": "1 H at 1.65 Å (bonded to another atom), 1 Se at 1.70 Å and 1 Ca at 2.53 Å", "O4 and O5": "1 Se at 1.67 to 1.68 Å and 2 Ca at 2.39 to 2.57 Å", "O6": "2 H at 0.98 Å (104° apart)"}, "shortest_distances_of_other_pairs_Å": {"Ca–Ca": 3.97}, "lowest_mixture_of_other_formulas": [{"formula": "CaSe2O5", "space_group": "Pbca", "share_of_atoms": 0.571, "formation_energy_eV_per_atom": -1.571, "structure_is_from": "the Materials Project"}, {"formula": "H2O", "space_group": "Cmc2_1", "share_of_atoms": 0.429, "formation_energy_eV_per_atom": -1.045, "structure_is_from": "the Materials Project"}], "energy_above_that_mixture_meV_per_atom": -3}, "notes_on_the_results": {"notes": ["DFT reaches this structure both by itself and after a learned potential has taken the relaxation's first steps. No distortion of lower symmetry was looked for, except any that an order of spins or orbitals brings, so the crystal may be unstable against one.", "Through its 8 O, Ca shares edges with 2 Ca and 1 Se, and corners with 6 Se. Through its 3 O, Se1 shares corners with 3 Ca. Through its 3 O, Se2 shares an edge with 1 Ca, and corners with 3 Ca.", "The relaxed crystal is itself among the listed phases, one from the Materials Project, and the Materials Project or the COD lists a sample in its space group.", "No moments survive from a start with parallel spins.", "The band gap is indirect, from the zone-boundary point k = (0, 0.5, 0.5) to a point near k = (0.44, 0.07, 0.44). The least direct gap lies at a point near k = (0.4, 0.16, 0.43). Here k is in the reciprocal axes of the conventional cell."]}, "run_times": {"relaxation_and_ground_state": ["The learned potential PET-MAD, first guess at the structure, which DFT may not use (28 atoms): 21 s on 4 vCPUs (Intel Xeon).", "r²SCAN single point, 2 runs (28 atoms, 36 k-points, spin-polarised): 14 to 16 s each on 16 vCPUs (AMD EPYC).", "r²SCAN relaxation, 3 runs (28 atoms): from 14 s (3×3×3 k-mesh, 8 steps) to 20 s (36 k-points, 10 steps) on 16 vCPUs (AMD EPYC), summing to 50 s.", "r²SCAN single point with band energies, 3 runs (28 atoms, 36 k-points): from 8 s (bands at 15 k-points) to 21 s (bands at 141 k-points) on 16 vCPUs (AMD EPYC), summing to 45 s.", "Together these used 35 vCPU-minutes."]}}